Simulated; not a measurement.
{"formula": "K3DySc2Te6", "space_group": "C2/m", "property": "refractive index and optical absorption", "method": {"name": "r²SCAN+rVV10 by independent particles, moved to HSE06's gap, without excitons, local fields, phonons or spin–orbit coupling", "program": "our DFT code", "known_error": "We have no test with 4f electrons held in the core, and in our tests on 54 other crystals with direct gaps over 1.2 eV, it missed the refractive index measured below the gap by 3% on average."}, "notes": ["If p, d or f levels of Te form a band edge, spin–orbit coupling mixes them, which can shrink the spread between polarisations. The 4f electrons of Dy are held in the core, so every transition from or to them is missing, and the real crystal can absorb light below these onsets.", "The onsets share the error of HSE06's gap. In our tests on six semiconductors with 4f electrons in the core, HSE06's gap was narrower than the measured one, mostly an edge of absorption, by 0.35 eV on average and by up to 0.6.", "The remaining notes are on the crystal's structure and ground state.", "Dy is calculated as trivalent, with its 4f electrons held in the core, so their moment and levels are left out. Its PAW file is pslibrary's, regenerated with an added f projector that was set by agreement with VASP.", "The gap in r²SCAN+rVV10 is typically 20 to 30% too narrow, by our tests.", "With spin–orbit coupling a gap in r²SCAN+rVV10 is usually too narrow, so it needn't be nearer the real one than the gap without.", "The ground state's values with spin–orbit coupling are our DFT code's without it, plus the changes that VASP finds in r²SCAN, since our DFT code can't add it with our PAW files that hold 4f electrons in the core."], "caution": "Some of these results are doubtful; see the notes after them.", "structure": {"cell": {"a": 7.513, "b": 13.012, "c": 8.458, "beta": 107.25}, "sites": [["K", "2a", 0, 0, 0], ["K", "4g", 0, 0.337, 0], ["Dy", "2d", 0, 0.5, 0.5], ["Sc", "4h", 0, 0.1672, 0.5], ["Te", "4i", 0.2235, 0, 0.7031], ["Te", "8j", 0.2404, 0.328, 0.7046]], "relaxed_in": "r²SCAN+rVV10", "starting_structure": "a calculated one from the Alexandria database"}, "values": {"refractive_index_at_long_wavelengths": 2.57, "electronic_permittivity": 6.6, "refractive_index_at_589_nm": 2.96, "refractive_index_at_589_nm_by_polarisation": {"perpendicular to the ab plane": 2.64, "along b": 3.11, "along a": 3.11}, "birefringence_at_long_wavelengths": 0.225, "birefringence_at_589_nm": 0.47, "abbe_number": null, "onset_of_direct_absorption_at_1_per_μm_eV": 2.41, "onset_above_band_gap_eV": 0.74, "onset_of_direct_absorption_at_10_per_μm_eV": 2.54, "direct_absorption_at_589_nm_per_μm": 0, "efficiency_of_an_ideal_solar_cell_0.5_μm_thick_by_direct_absorption_percent": 9.0}, "ground_state": {"method": "r²SCAN+rVV10", "program": "our DFT code", "energy_above_hull_meV_per_atom": 5, "magnetic_order_without_4f_moments": "none"}, "notes_on_the_results": {"notes": ["Every transition is moved up by 0.62 eV, which makes the least direct gap 2.41 eV, as in HSE06. The band gap in HSE06 is 1.67 eV, and without phonons nothing is absorbed between the two.", "The transition across r²SCAN+rVV10's least direct gap, at Γ, is allowed: its Kane energy 2|p|²/m is 1.85 eV, as a mean over polarisations. Several states lie at each end, and the Kane energy is summed over those at one end.", "Some polarisation reaches 1 per μm at 2.41 eV, and at 2.77 eV all of them do, a spread of 0.36 eV. The first polarisation lies along a and the last perpendicular to the ab plane, 89° apart.", "Up to 9 eV, the mean ε₂, smoothed by 0.1 eV, has peaks of 8.8 at 3.1 eV, 8.4 at 4.6 eV and 7.9 at 6.8 eV.", "The mean index rises by 0.6560 from 656 to 486 nm, for an Abbe number of 3.0, which doesn't count, since the crystal absorbs at or near those wavelengths.", "Sunlight (AM1.5G) offers 23.5 mA/cm² above the band gap of 1.67 eV, of which a film 500 nm thick on a mirror, with no reflection at its front, absorbs 7.3 by direct transitions. With only the radiative loss of a perfect absorber with that gap, a film's efficiency would be 9.0%. With so indirect a gap a real film also absorbs with a phonon's help, as silicon does, and could be far more efficient.", "Spin–orbit coupling, which is left out, narrows the least direct gap by an estimated 0.29 eV, and may move the onsets by as much.", "The remaining notes are on the crystal's structure and ground state.", "The ground state's band edges weren't searched for again with spin–orbit coupling, so its gap with that may be too wide."]}, "run_times": {"this_property": ["Our DFT code, HSE06 single point with band energies (12 atoms, 36 k-points, bands at 5 k-points): 8.0 min on 16 vCPUs (Intel Xeon).", "Our DFT code, r²SCAN+rVV10 single point with independent-particle optics (12 atoms, 45 k-points, 162 bands, k·p interpolation between the k-points): 2.3 min on 4 vCPUs (Intel Xeon).", "Our DFT code, r²SCAN+rVV10 single point with independent-particle optics (12 atoms, 45 k-points, 1 k-point for the optics, 39 empty bands): 61 s on 4 vCPUs (Intel Xeon).", "Together these used 2.3 vCPU-hours."]}}